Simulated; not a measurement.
{"formula": "Ca3Cu2O4Br2", "space_group": "I4/mmm", "property": "refractive index and optical absorption", "method": {"name": "r²SCAN+rVV10 by independent particles, moved to HSE06's gap, without excitons, local fields, phonons or spin–orbit coupling", "program": "dft", "known_error": "We have no test on magnets, and in our tests on 54 other crystals with direct gaps over 1.2 eV, it missed the refractive index measured below the gap by 3% on average."}, "notes": ["The onsets share the error of HSE06's gap. In our tests on nine magnetic oxides of copper, HSE06's gap was always wider than the measured one, by 1.4 eV on average.", "The remaining notes are on the crystal's structure and ground state.", "Without a U, the gap in r²SCAN+rVV10 of a compound with moments on an open d shell can be several times too narrow.", "r²SCAN+rVV10 can choose the wrong magnetic order, or give one to a crystal that really has none."], "caution": "Some of these results are doubtful; see the notes after them.", "values": {"refractive_index_at_long_wavelengths": 2.13, "electronic_permittivity": 4.56, "refractive_index_at_589_nm": 2.27, "refractive_index_at_589_nm_by_polarisation": {"across c": 2.43, "along c": 1.92}, "birefringence_at_long_wavelengths": 0.363, "birefringence_at_589_nm": 0.505, "abbe_number": 9.3, "onset_of_direct_absorption_at_1_per_μm_eV": 3.56, "onset_above_band_gap_eV": 0.84, "onset_of_direct_absorption_at_10_per_μm_eV": 3.56, "direct_absorption_at_589_nm_per_μm": 0, "efficiency_of_an_ideal_solar_cell_0.5_μm_thick_by_direct_absorption_percent": 0.8}, "structure": {"cell": {"a": 3.838, "c": 23.416}, "sites": [["Ca", "2a", 0, 0, 0], ["Ca", "4e", 0, 0, 0.1326], ["Cu", "4e", 0, 0, 0.4348], ["O", "8g", 0, 0.5, 0.0675], ["Br", "4e", 0, 0, 0.3078]], "relaxed_in": "r²SCAN+rVV10", "starting_structure": "a calculated one from the Materials Project"}, "ground_state": {"method": "r²SCAN+rVV10", "program": "dft", "energy_above_hull_meV_per_atom": 0, "magnetic_order": "antiferromagnetic"}, "notes_on_the_results": {"notes": ["Every transition is moved up by 2.25 eV, which makes the least direct gap 3.56 eV, as in HSE06. The band gap in HSE06 is 2.72 eV, and without phonons nothing is absorbed between the two.", "The transition across r²SCAN+rVV10's least direct gap is weak: its Kane energy 2|p|²/m is 0.37 eV, as a mean over polarisations (0.55 across c and 0.00 along c). No transition at that point up to 3.0 eV higher has a mean Kane energy of 1 eV. But absorption is strong just above that gap, so the transition across the least direct gap doesn't describe the edge.", "Up to 11 eV, the mean ε₂, smoothed, has 5 peaks, of which the lowest in energy and the most prominent are 14 at 3.6 eV, 2.1 at 4.6 eV, 2.2 at 7.3 eV and 5.9 at 10.4 eV.", "Sunlight (AM1.5G) offers 3.8 mA/cm² above the band gap of 2.72 eV, of which a film 500 nm thick on a mirror, with no reflection at its front, absorbs 0.4 by direct transitions. With only the radiative loss of a perfect absorber with that gap, a film's efficiency would be 0.8%. With so indirect a gap a real film also absorbs with a phonon's help, as silicon does, and could be far more efficient. That is as uncertain as the absorption near the edge.", "The shift exceeds the gap that it corrects, so the strength of the absorption near the edge is uncertain. Where that absorption is strong, the index is uncertain too, even at long wavelengths. In a magnet one shift for all transitions is crude, and those within an ion's own shell, which colour many such crystals, are missing. Local fields would lower the index and the absorption most for light polarised perpendicular to its layers. In our tests on four layered semiconductors, that index less the one within the layers was 0.2 to 0.6 too high, so a large birefringence may be half the real one, and a small one many times too small or of the wrong sign."]}, "run_times": {"this_property": ["HSE06 single point with band energies (22 atoms, 20 k-points, bands at 6 k-points, spin-polarised): 65 s on 16 vCPUs (AMD EPYC).", "r²SCAN+rVV10 single point with independent-particle optics, 2 runs (22 atoms, 128 k-points, spin-polarised): 68 s (1 k-point for the optics, 60 empty bands) and 32 min (102 empty bands) on 16 vCPUs (AMD EPYC).", "Together these used 9.2 vCPU-hours."]}}